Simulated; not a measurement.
{"formula": "Ca2Pd4SbAs3", "space_group": "P-4m2", "property": "Bader charges", "method": {"name": "r²SCAN, with Bader's analysis of the density", "program": "our DFT code", "known_error": "In our tests on over 100 crystals, our DFT code's and VASP's mean charges of an element differed by 0.01 e in the median, and by about 0.3 e at most, in perchlorates, where our DFT code's match a calculation with all the electrons."}, "notes": ["Sites are numbered by element in the order of the structure's list, and are given only where an element's atoms differ by 0.05 e or more.", "A Bader charge is not an oxidation state: in a salt it's usually smaller, and in an alloy it also counts how the atoms share the space.", "Our own script averages the atoms' charges, and gives any maximum of the density on a bond between two like atoms of a non-metal or metalloid to those atoms.", "Electrons between the atoms, as in an electride, count as an atom's unless the density has a maximum there.", "The values leave out spin–orbit coupling."], "structure": {"cell": {"a": 4.334, "c": 10.601}, "sites": [["Ca", "2g", 0, 0.5, 0.2322], ["Pd", "1a", 0, 0, 0], ["Pd", "1b", 0.5, 0.5, 0], ["Pd", "2g", 0, 0.5, 0.6422], ["Sb", "1c", 0.5, 0.5, 0.5], ["As", "1d", 0, 0, 0.5], ["As", "2g", 0, 0.5, 0.871]], "relaxed_in": "r²SCAN", "starting_structure": "a calculated one from the Alexandria database"}, "values": {"mean_charges_e": {"Ca": 1.46, "Pd": -0.49, "Sb": 0.19, "As": -0.39}, "charges_of_unlike_sites_e": {"Pd1": -0.34, "Pd2": -0.34, "Pd3": -0.63, "As1": -0.28, "As2": -0.44}, "mean_basin_volumes_Å3": {"Ca": 14.3, "Pd": 20.7, "Sb": 23.6, "As": 21.4}}, "ground_state": {"method": "r²SCAN", "program": "our DFT code", "energy_above_hull_meV_per_atom": 66, "magnetic_order": "none"}, "run_times": {"this_property": ["Our DFT code, r²SCAN single point with Bader charges (10 atoms, 432 k-points): 46 s on 4 vCPUs (AMD EPYC)."]}}